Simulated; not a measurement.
{"formula": "Tl3Ac2NpS6", "space_group": "C2/m", "property": "band gap", "method": {"name": "HSE06, without phonons or spin–orbit coupling", "program": "dft", "known_error": "We have no test on such magnets, and in our tests on four magnetic dioxides of actinides HSE06 missed the measured gap by 0.3 eV on average."}, "notes": ["Whether the gap is direct is judged in the zone of the magnetic cell, which is twice as large as the crystal's primitive cell and folds its bands.", "Spin–orbit coupling, which is left out, splits a partly filled f shell, and may change this gap markedly.", "The remaining notes are on the crystal's structure and ground state.", "A partly filled 5f shell has several states in r²SCAN, and a calculation can end in one that is up to 0.1 eV per atom above the lowest, with another gap and another ranking of the magnetic orders.", "The ground state's moments on neptunium are the spins alone, without the orbital moments that spin–orbit coupling brings. The real moments on neptunium, and their order, may be quite different, or they may vanish.", "r²SCAN puts the filled 5f levels of neptunium too high and the empty ones too low, so the real gap may be much wider than r²SCAN's.", "r²SCAN+rVV10 can choose the wrong magnetic order, or give one to a crystal that really has none."], "caution": "The crystal's structure or ground state is in some doubt; see the notes after the results.", "values": {"band_gap_eV": 2.55, "gap_type": "indirect", "least_direct_gap_eV": 2.61, "band_gap_with_spin_orbit_eV": null}, "structure": {"cell": {"a": 7.481, "b": 12.942, "c": 7.742, "beta": 108.73}, "sites": [["Tl", "2a", 0, 0, 0], ["Tl", "4g", 0, 0.3337, 0], ["Ac", "4h", 0, 0.1667, 0.5], ["Np", "2d", 0, 0.5, 0.5], ["S", "4i", 0.2527, 0, 0.7136], ["S", "8j", 0.2289, 0.341, 0.7091]], "relaxed_in": "r²SCAN+rVV10", "starting_structure": "a calculated one from the Alexandria database"}, "ground_state": {"method": "r²SCAN+rVV10", "program": "dft", "energy_above_hull_meV_per_atom": 47, "band_gap_eV": 1.6, "band_gap_with_spin_orbit_eV": 1.33, "magnetic_order": "antiferromagnetic"}, "notes_on_the_results": {"notes": ["HSE06 was started in more than one way, since it can stay in whichever state of an open shell it begins with.", "The run that is given began from a filling of the orbitals that a search in PBEsol+U had found, with a U on the d or f orbitals in its semilocal first stage alone.", "It ends 0.6 meV per atom below the state that HSE06 reaches from r²SCAN+rVV10's moments alone, on the same structure.", "Another state of the electrons lies only 0.6 meV per atom above this one in HSE06, and has a gap of about 2.3 eV, so the result hangs on a very small difference in energy.", "HSE06 with spin–orbit coupling isn't set up here for magnets. The change that the coupling makes in r²SCAN+rVV10 would leave a gap of 2.29 eV, but what it does to this partly filled shell there needn't hold in HSE06.", "The remaining notes are on the crystal's structure and ground state.", "The spins lie 7.5 Å or more apart and hardly couple, so they would be paramagnetic at all but the lowest temperatures.", "The ground state's band edges weren't searched for again with spin–orbit coupling, so its gap with that may be too wide."]}, "run_times": {"this_property": ["HSE06 single point with band energies, 2 runs (24 atoms, 9 k-points, bands at 3 k-points, spin-polarised): 15 to 19 min each on 32 vCPUs (Intel Xeon).", "PBEsol+U single point, 2 runs (24 atoms, 4 k-points, spin-polarised): 29 to 90 s each on 4 vCPUs (Intel Xeon).", "PBEsol+U search for the lowest filling of the orbitals (24 atoms, 4 k-points, spin-polarised, light settings): 2.2 min on 4 vCPUs (Intel Xeon).", "Together these used 18 vCPU-hours."]}}